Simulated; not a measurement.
{"formula": "Pd14SbAs", "space_group": "Amm2", "property": "orbital make-up of the electronic states", "method": {"name": "r²SCAN, with Löwdin's projections of the states", "program": "our DFT code", "known_error": "In our tests on 61 crystals, our DFT code and VASP agreed within 0.05 eV on a centre and 1 point on a share nine times in ten, but another choice of orbitals often changes a share by 10 to 60% of itself, and typically moves a centre by 0.1 eV, or by 0.3 for an early metal's d and 0.7 for a metal's p."}, "notes": ["Our DFT code projects the states on free atoms' orbitals, made orthogonal by Löwdin's method, and our own script averages over energy, so counts and shares are approximate.", "A shell's centre is the mean energy of the middle 80% of its filled states, over all its element's atoms, and its marks are the means around their 10% and 90% points. Its count includes its share of the bonds, so a formally empty shell has one too.", "Energies are from the Fermi level, and states are counted down to −12 eV, or −17 for Sb 5s, Sb 5p, As 4s and As 4p. A shell may have gaps between its marks, so its centre is a mean and needn't be a level. Weight in a distant band can pull a mark far out, and the centre too.", "Densities of states are of both spins, and are converged to about 5%, except beside narrow peaks and in dips. Those at the Fermi level are averaged over about 0.1 eV, so beside a steep edge they take in its tail.", "The rest of the states lies in shells that aren't named, such as most elements' outer s, or in no orbital, as between the atoms. Most metals' empty p shells aren't projected on, so their neighbours' counts and shares take in part of that weight.", "These states are calculated without spin–orbit coupling, which would split Sb 5p."], "structure": {"cell": {"a": 7.43, "b": 8.142, "c": 8.097}, "sites": [["Pd", "2a", 0, 0, 0], ["Pd", "2a", 0, 0, 0.4742], ["Pd", "4c", 0.2266, 0, 0.7349], ["Pd", "4c", 0.2824, 0, 0.2447], ["Pd", "4d", 0, 0.2397, 0.2358], ["Pd", "4e", 0.5, 0.2219, 0.7288], ["Pd", "8f", 0.2535, 0.2498, 0.4844], ["Sb", "2b", 0.5, 0, 0.9796], ["As", "2b", 0.5, 0, 0.4973]], "relaxed_in": "r²SCAN", "starting_structure": "a calculated one from the Alexandria database"}, "values": {"filled_shells": {"Pd 4d": {"electrons_per_atom": 9.3, "centre_eV": -2.57, "lower_mark_eV": -4.6, "upper_mark_eV": -0.6}, "Sb 5s": {"electrons_per_atom": 1.5, "centre_eV": -10.48, "lower_mark_eV": -11.2, "upper_mark_eV": -2.9}, "Sb 5p": {"electrons_per_atom": 3.0, "centre_eV": -5.0, "lower_mark_eV": -6.4, "upper_mark_eV": -1.5}, "As 4s": {"electrons_per_atom": 1.7, "centre_eV": -11.62, "lower_mark_eV": -12.5, "upper_mark_eV": -3.0}, "As 4p": {"electrons_per_atom": 3.2, "centre_eV": -4.93, "lower_mark_eV": -6.4, "upper_mark_eV": -1.4}}, "states_at_the_fermi_level_per_eV_per_atom": 0.82, "mean_states_per_eV_per_atom_in_ranges_from_the_fermi_level": {"−1.5 to 0 eV": 1.57, "−0.3 to 0 eV": 1.17, "0 to 0.3 eV": 0.61, "0 to 1.5 eV": 0.4}, "shares_at_the_fermi_level_percent": {"Pd 4d": 85, "As 4p": 3, "Sb 5p": 2, "As 4s": 1, "Sb 5s": 1, "the rest": 8}, "states_at_the_fermi_level_per_eV_per_atom_of_its_element": {"Pd 4d": 0.79, "Sb 5s": 0.11, "Sb 5p": 0.33, "As 4s": 0.15, "As 4p": 0.36}}, "ground_state": {"method": "r²SCAN", "program": "our DFT code", "energy_above_hull_meV_per_atom": 60, "magnetic_order": "none"}, "notes_on_the_results": {"notes": ["Within 1.5 eV of the Fermi level the density of states, per eV and atom and averaged over about 0.1 eV, is highest (1.99) at −1.35 eV. Within 1.5 eV of the Fermi level it is lowest (0.26) at +1.05 eV."]}, "run_times": {"this_property": ["Our DFT code, r²SCAN single point with density of states (16 atoms, 180 k-points, 1,296-point k-mesh for the density of states): 3.1 min on 16 vCPUs (Intel Xeon)."]}}